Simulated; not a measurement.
{"formula": "Eu2Co2O2SeS", "space_group": "P3m1", "property": "magnetic ordering temperature, exchange couplings and magnons", "method": {"name": "r²SCAN+U (U = 5.4 eV on Eu) linear response, with a classical Monte Carlo", "program": "The DFT code and UppASD 6.0.2"}, "notes": ["These values belong to the calculated collinear order, which may well not be the real one, and another order would have others.", "The spins are turned slightly, with all the electrons free to relax, and the energy is mapped on E = −Σ J e·e over pairs of unit vectors, so a positive J favours parallel spins.", "The model leaves out anisotropy, which can hold a collinear order against a small gain.", "The Curie–Weiss temperature is much rougher than an ordering temperature, and can have the wrong sign where couplings compete.", "A coupling's neighbours are the number of such pairs that an atom of its first site has, on average.", "An element's sites are numbered as they come in the structure.", "The remaining notes are on the crystal's structure and ground state.", "r²SCAN can make the volume of a compound of divalent Eu 5% too small.", "r²SCAN can give a metal moments that are too large, or that the real one lacks, and can choose the wrong order.", "r²SCAN puts the magnetic metals Cr, Fe and Co too low in energy beside many of their compounds, so this crystal's energy above the hull may be too high."], "caution": "Some of these results are doubtful; see the notes after them.", "structure": {"cell": {"a": 3.908, "c": 10.864}, "sites": [["Eu", "1a", 0, 0, 0], ["Eu", "1b", "1/3", "2/3", 0.4848], ["Co", "1c", "2/3", "1/3", 0.2534], ["Co", "1c", "2/3", "1/3", 0.7668], ["O", "1c", "2/3", "1/3", 0.4265], ["O", "1c", "2/3", "1/3", 0.939], ["Se", "1a", 0, 0, 0.6869], ["S", "1b", "1/3", "2/3", 0.1896]], "relaxed_in": "r²SCAN", "starting_structure": "a calculated one from the Open Quantum Materials Database"}, "values": {"curie_temperature_K": null, "mean_field_temperature_K": null, "curie_weiss_temperature_K": -165, "model_keeps_the_order": false, "magnon_bandwidth_meV": null, "mean_spins_with_what_they_induce_μB": {"Eu1": 6.88, "Eu2": 6.88, "Co1": 2.87, "Co2": 2.89}, "chief_couplings": [{"pair": "Eu2–Co1", "distance_Å": 3.38, "neighbours": 3, "spins": "opposed", "J_meV": -14.0}, {"pair": "Eu1–Co2", "distance_Å": 3.39, "neighbours": 3, "spins": "opposed", "J_meV": -12.2}, {"pair": "Eu1–Co1", "distance_Å": 3.56, "neighbours": 3, "spins": "opposed", "J_meV": -6.3}, {"pair": "Eu2–Co2", "distance_Å": 3.8, "neighbours": 3, "spins": "opposed", "J_meV": -6.3}, {"pair": "Eu1–Eu1", "distance_Å": 3.91, "neighbours": 6, "spins": "parallel", "J_meV": 0.8}, {"pair": "Eu2–Eu2", "distance_Å": 3.91, "neighbours": 6, "spins": "parallel", "J_meV": 0.9}, {"pair": "Co1–Co1", "distance_Å": 3.91, "neighbours": 6, "spins": "parallel", "J_meV": -2.7}, {"pair": "Co2–Co2", "distance_Å": 3.91, "neighbours": 6, "spins": "parallel", "J_meV": -9.3}, {"pair": "Co1–Co2", "distance_Å": 5.29, "neighbours": 1, "spins": "parallel", "J_meV": -2.7}]}, "ground_state": {"method": "r²SCAN", "program": "dft", "energy_above_hull_meV_per_atom": 7, "magnetic_order": "ferrimagnetic"}, "notes_on_the_results": {"notes": ["Europium's couplings are weak, so they can be sensitive to the PAW data, to the U, and to the orbitals on which that acts, which here are orthogonalised pseudo-atomic ones.", "In this calculation it is an insulator, with a gap of 0.39 eV. That is judged on a k-mesh, between whose points so narrow a gap may close. The moments on O1 (0.21 μB), O2 (0.20 μB), Se (0.22 μB) and S (0.19 μB) count as induced, and not as spins. Induced moments are by Hirshfeld's partitioning.", "All of one atom's couplings add up to: Eu1 +64.7, Eu2 +65.5, Co1 +41.8, Co2 −8.96 meV. In such a sum each counts as positive where it favours this order. The model fades them out between 7 and 14 Å, and each sum is of the faded ones, though the chief couplings are given whole. In the model, parallel spins lie 59 meV per spin above this order, with the structure held.", "Cooled in UppASD, the model ends in a spiral or canted state, 2.1 meV per spin below this order. That gain is 9.4% of the cooled state's energy. In that state the Eu1–Co2 pairs at 3.39 Å that are opposed in this order have a mean cosine of −0.56, and the Co2–Co2 pairs at 3.91 Å that are parallel in this order have a mean cosine of −0.04.", "In a classical Monte Carlo (UppASD) the cooled state orders at 114 K, against 190 K in mean field. Since that state isn't the collinear order that was calculated, neither of its temperatures is given as a value. Couplings from small turns may not hold so far from the calculated order, so they suggest only that turning some spins would lower it. In a ferrimagnet the Curie–Weiss temperature describes only the susceptibility far above the transition, and says little about the transition itself.", "The response is on a k-mesh of 225 points, with a smearing of 0.05 eV.", "The remaining notes are on the crystal's structure and ground state.", "r²SCAN puts europium's filled 4f states too high, which often closes a gap, and then makes its magnetic order unreliable. In that functional the crystal's electrons nearly fill whole bands, so the real one may well be a semiconductor."]}, "run_times": {"this_property": ["r²SCAN+U single point (8 atoms, 144 k-points, spin-polarised, light settings): 69 s on 4 vCPUs (Intel Xeon).", "r²SCAN+U single point with exchange couplings (8 atoms, 225 k-points, spin-polarised): 5.7 min on 8 vCPUs (Intel Xeon).", "UppASD, classical Heisenberg Monte Carlo temperature scan with the model's ground state (4 spins and 627 couplings per cell, supercells of some thousands of spins): 3.8 min on 2 vCPUs (AMD EPYC).", "Together these used 58 vCPU-minutes."]}}